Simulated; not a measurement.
{"formula": "Co2FeAl", "space_group": "P4/mmm", "property": "core-level shift in X-ray photoemission", "of": {"line": "Al 2p", "reference": "aluminium, in space group 225"}, "method": {"name": "r²SCAN without spin–orbit coupling, with a core electron lifted to the Fermi level on one atom in a supercell of 32 atoms, and the valence electrons relaxed (ΔSCF). Our own script subtracts the reference crystal's result", "program": "VASP 6.6.1", "known_error": "Our only tests on magnets were ten lines of Fe, Co, Ni, NiO, Co₃Sn₂S₂, CuBi₂O₄ and VN (to which r²SCAN gives moments), of which divalent Cu's lay 1.5 eV below the measured one, and the others from 0.7 below to 0.4 above, while in ionic oxides without moments most lines were about 1 eV too high."}, "notes": ["A positive shift is a higher binding energy than the reference's. The initial-state part is from the level's depth in the ground state, and the screening part is positive where the hole is screened less well than in the reference. Satellites, vibrations and surfaces are left out.", "The level's depth is from the crystal's own cell, and the screening part from two runs of the supercell with the same settings, with the hole and without. There the hole's atom is a species of its own, and the others may have softer PAW files.", "The reference was calculated at its measured structure.", "The remaining notes are on the crystal's structure and ground state.", "r²SCAN puts the magnetic metals Cr, Fe and Co too low in energy beside many of their compounds, so one that has been made can seem unstable, most of all where that element is among its competing phases.", "r²SCAN can give a metal moments that are too large, or that the real one lacks, and can choose the wrong order."], "values": {"binding_energy_from_the_fermi_level_eV": 71.83, "binding_energy_shift_eV": -0.87, "initial_state_part_eV": -1.31, "screening_part_eV": 0.44, "counted_from": "the Fermi level", "reference_counted_from": "the Fermi level"}, "structure": {"cell": {"a": 2.843, "c": 5.649}, "sites": [["Co", "2g", 0, 0, 0.241], ["Fe", "1c", 0.5, 0.5, 0], ["Al", "1d", 0.5, 0.5, 0.5]], "relaxed_in": "r²SCAN", "starting_structure": "a calculated one from the Open Quantum Materials Database"}, "ground_state": {"method": "r²SCAN", "program": "our DFT code", "energy_above_hull_meV_per_atom": 34, "magnetic_order": "ferromagnetic"}, "notes_on_the_results": {"notes": ["The spins were started in the crystal's ferromagnetic order. The reference, aluminium, is calculated with no moments allowed, so any shift includes what the moments themselves do.", "The remaining notes are on the crystal's structure and ground state.", "The crystal lies 34 meV per atom above another structure of this formula, one from the Materials Project in space group Fm-3m."]}, "run_times": {"this_property": ["VASP, r²SCAN ground state with its core levels, 2 runs: 12 s (1 atom, 23×23×23 k-mesh) and 3.6 min (4 atoms, 4,624 k-points, spin-polarised) on 16 vCPUs.", "VASP, r²SCAN ΔSCF core-level binding energy from a ground state and a core-hole run, 2 runs: 77 s (27 atoms, 4×4×4 k-mesh) and 13 min (32 atoms, 75 k-points, spin-polarised) on 16 vCPUs (AMD EPYC).", "Together these used 4.7 vCPU-hours.", "Its runs, timed or not, include those on its reference."]}}